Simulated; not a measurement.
{"formula": "AuZr2S4", "space_group": "Fd-3m", "property": "optical response and colour of a metal", "method": {"name": "r²SCAN", "program": "dft", "known_error": "In our tests on 21 metals, its reflectance near 633 nm missed the measured one by 4 percentage points in the median, but by 19 to 28 in copper, TiN and AuAl₂, and in an earlier test by 38 in VN."}, "notes": ["The spectrum is that of independent particles, without local fields or spin–orbit coupling. The free electrons' damping isn't calculated, but taken as 0.1 eV. The transitions between bands are smeared by 0.1 eV, and their lifetimes, which would smooth peaks and dips, are left out.", "A reflectance is a flat surface's at normal incidence, and the colour is that of its mirror reflection in daylight. They and ε are means over polarisations. The film is free-standing and has that mean ε, and the sunlight is AM1.5G. The sphere is far smaller than the wavelength, and a value for a range is a mean over photon energy. The dip is the lowest clear local minimum from 390 to 750 nm, and its place is only rough.", "The lowest plasmon is taken as the first energy at which ε₁ rises through zero with an ε₂ under 2, or under 5 if that zero is sharp. The strongest peak of energy loss can lie far higher. Over 8 eV ε₁ often grazes zero, so the plasmon can be many eV wide, and another zero could have counted. Its energy hasn't been tested against measurement."], "values": {"unscreened_plasma_energy_of_free_electrons_eV": 2.87, "lowest_plasmon_eV": 18.84, "interband_onset_eV": null, "reflectance_percent": {"450 nm": 39, "550 nm": 38, "633 nm": 36, "650 nm": 35}, "permittivity_at_633_nm": {"ε1": 13, "ε2": 7.2}, "dip_in_reflectance": {"wavelength_nm": 500, "reflectance_percent": 32}, "interband_ε2": {"0.5 eV": 3.4, "0.75 eV": 1.9, "1 eV": 1.7, "1.25 eV": 2.6, "1.5 eV": 3.3, "2 eV": 8.3, "3 eV": 9.1, "5 eV": 6.1}, "colour_CIELAB": {"L*": 67, "a*": 3, "b*": 0, "C*": 3}, "sunlight_absorbed_by_an_opaque_piece_percent": 66, "daylight_through_a_10_nm_film_percent": 38, "absorption_of_a_small_sphere_in_water_um2_per_um3": {"400 to 700 nm": 13, "700 to 1350 nm": 4.6}, "mean_interband_ε2_from_800_to_2500_nm": 2.3}, "structure": {"origin_choice": 2, "cell": {"a": 10.67}, "sites": [["Au", "8a", 0.125, 0.125, 0.125], ["Zr", "16d", 0.5, 0.5, 0.5], ["S", "32e", 0.2576, 0.2576, 0.2576]], "relaxed_in": "r²SCAN", "starting_structure": "a guess, made by putting other elements into another crystal's structure, and relaxing or resizing it with learned potentials"}, "ground_state": {"method": "r²SCAN", "program": "dft", "energy_above_hull_meV_per_atom": 136, "magnetic_order": "none"}, "notes_on_the_results": {"notes": ["The mean ε₁ first rises through zero at 0.92 eV, but with an ε₂ of 2.7 that is too damped to count as a plasmon. With such a loss a zero counts only if its width is under a fifth of its energy, and this one's width is 0.18 eV, which depends on the assumed damping. The lowest zero that is sharp, or has little loss, is the plasmon at 18.84 eV.", "Up to 8 eV, the mean ε₂ of the transitions between bands has local peaks of 12 at 2.2 eV, 12 at 2.7 eV and 9.1 at 6.2 eV. It is already over 1 at 0.3 eV, the lowest energy that is looked at, so no onset is given. A clear window, in which it stays under 1 just above the plasmon, is looked for only where the plasmon lies under 5 eV.", "Between 0.5 and 5 eV, a small sphere of it in water absorbs with its most prominent peak at 0.82 eV, where its cross-section for each volume is 26 μm² per μm³ and ε is −3.0 + 3.3i. The sphere's plasmon needs ε₁ near −3.5 and a small ε₂."]}, "run_times": {"this_property": ["r²SCAN single point with independent-particle optics (14 atoms, 6×6×6 k-mesh, 175 bands, k·p interpolation between the k-points): 1.8 min on 4 vCPUs (Intel Xeon)."]}}